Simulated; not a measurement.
{"formula": "K4Tl3ScO8", "space_group": "R-3m", "property": "refractive index and optical absorption", "method": {"name": "r²SCAN by independent particles, moved to HSE06's gap, without excitons, local fields, phonons or spin–orbit coupling", "program": "dft", "known_error": "In our tests on 54 crystals with direct gaps over 1.2 eV, it missed the refractive index measured below the gap by 3% on average, while Abbe numbers were about a quarter too high, and absorption near the edge was often only half the measured."}, "notes": ["If p, d or f levels of Tl form a band edge, spin–orbit coupling mixes them, which can brighten a weak or forbidden transition, though not one that parity forbids.", "The onsets share the error of HSE06's gap. In our tests on 150 semiconductors to which it gave 1 to 4 eV, HSE06 missed the measured gap by 0.3 eV on average, and was up to about 1 eV too narrow in ionic ones.", "The remaining notes are on the crystal's structure and ground state.", "The gap in r²SCAN is typically 20 to 30% too narrow, by our tests."], "structure": {"cell": {"a": 6.78, "c": 18.365}, "sites": [["K", "3a", 0, 0, 0], ["K", "9e", 0.5, 0, 0], ["Tl", "9d", 0.5, 0, 0.5], ["Sc", "3b", 0, 0, 0.5], ["O", "6c", 0, 0, 0.2314], ["O", "18h", 0.1574, 0.8426, 0.5636]], "relaxed_in": "r²SCAN", "starting_structure": "a calculated one from the Alexandria database"}, "values": {"refractive_index_at_long_wavelengths": 2.05, "electronic_permittivity": 4.22, "refractive_index_at_589_nm": 2.15, "refractive_index_at_589_nm_by_polarisation": {"across c": 2.21, "along c": 2.03}, "birefringence_at_long_wavelengths": 0.154, "birefringence_at_589_nm": 0.187, "abbe_number": null, "onset_of_direct_absorption_at_1_per_μm_eV": 2.92, "onset_above_band_gap_eV": 0.66, "onset_of_direct_absorption_at_10_per_μm_eV": 3.62, "direct_absorption_at_589_nm_per_μm": 0, "efficiency_of_an_ideal_solar_cell_0.5_μm_thick_by_direct_absorption_percent": 5.2}, "ground_state": {"method": "r²SCAN", "program": "dft", "energy_above_hull_meV_per_atom": 29, "magnetic_order": "none"}, "notes_on_the_results": {"notes": ["Every transition is moved up by 0.83 eV, which makes the least direct gap 2.42 eV, as in HSE06. The band gap in HSE06 is 2.26 eV, and without phonons nothing is absorbed between the two. The calculated cell is nearly 4 copies of a smaller one, whose bands it folds together, so the least direct gap here may be an indirect gap of that smaller cell.", "The transition across r²SCAN's least direct gap, at Γ in this cell's folded zone, is forbidden or nearly so: its Kane energy 2|p|²/m is under 0.01 eV. The first transition at that point whose mean Kane energy is 1 eV or more lies 0.60 eV higher.", "Direct absorption that is under 1 per μm, but can still matter in a thick piece, begins at the least direct gap of 2.42 eV.", "The polarisations' onsets lie close together: their spread, from where one reaches 1 per μm to where all do, is 0.02 eV.", "Up to 9 eV, the mean ε₂, smoothed by 0.1 eV, has peaks of 3.5 at 4.9 eV, 5.1 at 6.4 eV and 4.6 at 7.8 eV.", "The mean index rises by 0.0972 from 656 to 486 nm, for an Abbe number of 11.9, which doesn't count, since the crystal absorbs at or near those wavelengths.", "Sunlight (AM1.5G) offers 9.6 mA/cm² above the band gap of 2.26 eV, of which a film 500 nm thick on a mirror, with no reflection at its front, absorbs 2.9 by direct transitions. With only the radiative loss of a perfect absorber with that gap, a film's efficiency would be 5.2%."]}, "run_times": {"this_property": ["HSE06 single point (16 atoms, 4×4×4 k-mesh): 25 s on 16 vCPUs (Intel Xeon).", "r²SCAN single point with independent-particle optics (16 atoms, 4×4×4 k-mesh, 124 bands, k·p interpolation between the k-points): 42 s on 4 vCPUs (Intel Xeon).", "r²SCAN single point with independent-particle optics (16 atoms, 4×4×4 k-mesh, 1 k-point for the optics, 29 empty bands): 14 s on 4 vCPUs (Intel Xeon).", "Together these used 10 vCPU-minutes."]}}